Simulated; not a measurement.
{"series": "Ions by the loss of X from RuCpX, in the gas", "what_changes": "the ligand X", "about": "These values are gathered from the members' own records, and the series may have further members that aren't given here. A pair of members is compared in the methods that have both. The methods disagree on it if two put it in opposite orders, each by more than any stated margin, and it's otherwise too close to tell if one is within that margin. Signs are counted likewise. A percentage is null where the mean size is within the margin. Agreement between methods doesn't show that they're right.", "quantities": [{"quantity": "the threshold at 0 K of dissociative attachment, with the electron on what is lost, in eV", "methods_and_checks": ["A threshold is the least energy that an electron has to bring for the parts at rest, with no barrier or resonance calculated, and a negative one means that the step gives out energy. Single points in PySCF, in a triple-zeta basis with diffuse functions (quadruple zeta for CCSD(T)), on ωB97X-D3(BJ) structures, with a shared spin–orbit shift and, unless the value is vertical, zero-point energy. A member may never have been made. Each ion has the lowest form that any start reached. Other isomers weren't searched for, and may lie lower. Thresholds of attachment aren't checked against measurements."], "members": [{"member": "e⁻ + RuCp2 → RuCp + Cp⁻ (X = Cp)", "note": "ωB97M-V is 0.39 eV from CCSD(T) for this value, so the main value is unsure.", "ωB97M-V": 4.07, "PBE0-D3(BJ)": 4.12, "r²SCAN-D4": 4.17, "B2GP-PLYP-D3(BJ)": 4.46, "CCSD(T)": 4.46}, {"member": "e⁻ + RuCp(allyl) → RuCp + allyl⁻ (X = allyl, allyl)", "ωB97M-V": 3.3, "PBE0-D3(BJ)": 3.4, "r²SCAN-D4": 3.52, "B2GP-PLYP-D3(BJ)": 3.63}, {"member": "e⁻ + RuCpH → RuCp + H⁻ (X = H)", "ωB97M-V": 2.4, "PBE0-D3(BJ)": 2.49, "r²SCAN-D4": 2.57, "B2GP-PLYP-D3(BJ)": 2.66, "CCSD(T)": 2.57}, {"member": "e⁻ + RuCpMe → RuCp + CH3⁻ (X = Me)", "ωB97M-V": 2.83, "PBE0-D3(BJ)": 2.95, "r²SCAN-D4": 3.03, "B2GP-PLYP-D3(BJ)": 3.01, "CCSD(T)": 3.01}, {"member": "e⁻ + RuCpEt → RuCp + C2H5⁻ (X = Et)", "note": "RuCpEt has 1 further Ru–C contact at a bonding distance (2.30 Å) and 1 further Ru–H contact at a bonding distance (1.82 Å).", "ωB97M-V": 3.29, "PBE0-D3(BJ)": 3.43, "r²SCAN-D4": 3.52, "B2GP-PLYP-D3(BJ)": 3.54, "CCSD(T)": 3.53}, {"member": "e⁻ + RuCpCl → RuCp + Cl⁻ (X = Cl)", "ωB97M-V": 1.26, "PBE0-D3(BJ)": 1.37, "r²SCAN-D4": 1.52, "B2GP-PLYP-D3(BJ)": 1.5, "CCSD(T)": 1.55}], "agreement": {"margin": 0.05, "all methods": {"on_each_member's_sign": {"agree": 6, "disagree": 0}, "on_each_pair's_order": {"agree": 14, "disagree": 0, "too_close_to_tell": 1}}, "PBE0-D3(BJ) against ωB97M-V": {"on_each_member's_sign": {"agree": 6, "disagree": 0}, "on_each_pair's_order": {"agree": 14, "disagree": 0, "too_close_to_tell": 1}, "mean_difference": 0.102, "mean_absolute_difference_as_percent_of_the_mean_size": 3.6, "mean_absolute_difference_in_changes_between_members_as_percent_of_their_mean_size": 3.2}, "r²SCAN-D4 against ωB97M-V": {"on_each_member's_sign": {"agree": 6, "disagree": 0}, "on_each_pair's_order": {"agree": 14, "disagree": 0, "too_close_to_tell": 1}, "mean_difference": 0.197, "mean_absolute_difference_as_percent_of_the_mean_size": 6.9, "mean_absolute_difference_in_changes_between_members_as_percent_of_their_mean_size": 5.8}, "B2GP-PLYP-D3(BJ) against ωB97M-V": {"on_each_member's_sign": {"agree": 6, "disagree": 0}, "on_each_pair's_order": {"agree": 14, "disagree": 0, "too_close_to_tell": 1}, "mean_difference": 0.275, "mean_absolute_difference_as_percent_of_the_mean_size": 9.6, "mean_absolute_difference_in_changes_between_members_as_percent_of_their_mean_size": 7.7}, "CCSD(T) against ωB97M-V": {"on_each_member's_sign": {"agree": 5, "disagree": 0}, "on_each_pair's_order": {"agree": 10, "disagree": 0}, "mean_difference": 0.254, "mean_absolute_difference_as_percent_of_the_mean_size": 9.2, "mean_absolute_difference_in_changes_between_members_as_percent_of_their_mean_size": 8.4}}}, {"quantity": "the threshold at 0 K of dissociative ionisation, in eV", "methods_and_checks": ["A threshold is the least energy that an electron has to bring for the parts at rest, with no barrier or resonance calculated, and a negative one means that the step gives out energy. Single points in PySCF, in a triple-zeta basis with diffuse functions (quadruple zeta for CCSD(T)), on ωB97X-D3(BJ) structures, with a shared spin–orbit shift and, unless the value is vertical, zero-point energy. A member may never have been made. Each ion has the lowest form that any start reached. Other isomers weren't searched for, and may lie lower. The check that follows covers only the members that are marked as within it. On 16 measured thresholds of dissociative ionisation (of halomethanes, three hydrides and three carbonyls), ωB97M-V is off by a mean of 0.25 eV (2.1%), which passes the limit of 3% that was set beforehand, as do its trends."], "members": [{"member": "e⁻ + RuCp2 → RuCp⁺ + Cp + 2 e⁻ (X = Cp)", "ωB97M-V": 11.59, "PBE0-D3(BJ)": 11.59, "r²SCAN-D4": 11.59, "B2GP-PLYP-D3(BJ)": 11.89, "CCSD(T)": 11.92}, {"member": "e⁻ + RuCp(dmpd) → RuCp⁺ + dmpd + 2 e⁻ (X = dmpd, 2,4-dimethylpentadienyl)", "note": "In the reference determinant of B2GP-PLYP-D3(BJ), dmpd is a mixture of spins (⟨S²⟩ is 0.94, against 0.75 for a pure doublet), which makes B2GP-PLYP-D3(BJ) less sure.", "ωB97M-V": 10.8, "PBE0-D3(BJ)": 10.78, "r²SCAN-D4": 10.82, "B2GP-PLYP-D3(BJ)": 11.27}, {"member": "e⁻ + RuCp(allyl) → RuCp⁺ + allyl + 2 e⁻ (X = allyl, allyl)", "ωB97M-V": 9.53, "PBE0-D3(BJ)": 9.53, "r²SCAN-D4": 9.6, "B2GP-PLYP-D3(BJ)": 9.7}, {"member": "e⁻ + RuCpH → RuCp⁺ + H + 2 e⁻ (X = H)", "ωB97M-V": 8.9, "PBE0-D3(BJ)": 8.81, "r²SCAN-D4": 8.98, "B2GP-PLYP-D3(BJ)": 8.77, "CCSD(T)": 8.95}, {"member": "e⁻ + RuCpMe → RuCp⁺ + CH3 + 2 e⁻ (X = Me)", "ωB97M-V": 8.62, "PBE0-D3(BJ)": 8.61, "r²SCAN-D4": 8.64, "B2GP-PLYP-D3(BJ)": 8.56, "CCSD(T)": 8.72}, {"member": "e⁻ + RuCpEt → RuCp⁺ + C2H5 + 2 e⁻ (X = Et)", "note": "RuCpEt has 1 further Ru–C contact at a bonding distance (2.30 Å) and 1 further Ru–H contact at a bonding distance (1.82 Å).", "ωB97M-V": 8.78, "PBE0-D3(BJ)": 8.77, "r²SCAN-D4": 8.81, "B2GP-PLYP-D3(BJ)": 8.8, "CCSD(T)": 8.95}, {"member": "e⁻ + RuCpCl → RuCp⁺ + Cl + 2 e⁻ (X = Cl)", "ωB97M-V": 10.58, "PBE0-D3(BJ)": 10.62, "r²SCAN-D4": 10.82, "B2GP-PLYP-D3(BJ)": 10.61, "CCSD(T)": 10.72}], "agreement": {"margin": 0.05, "all methods": {"on_each_member's_sign": {"agree": 7, "disagree": 0}, "on_each_pair's_order": {"agree": 19, "disagree": 0, "too_close_to_tell": 2}}, "PBE0-D3(BJ) against ωB97M-V": {"on_each_member's_sign": {"agree": 7, "disagree": 0}, "on_each_pair's_order": {"agree": 20, "disagree": 0, "too_close_to_tell": 1}, "mean_difference": -0.0129, "mean_absolute_difference_as_percent_of_the_mean_size": 0.2, "mean_absolute_difference_in_changes_between_members_as_percent_of_their_mean_size": 3.0}, "r²SCAN-D4 against ωB97M-V": {"on_each_member's_sign": {"agree": 7, "disagree": 0}, "on_each_pair's_order": {"agree": 20, "disagree": 0, "too_close_to_tell": 1}, "mean_difference": 0.0657, "mean_absolute_difference_as_percent_of_the_mean_size": 0.7, "mean_absolute_difference_in_changes_between_members_as_percent_of_their_mean_size": 6.1}, "B2GP-PLYP-D3(BJ) against ωB97M-V": {"on_each_member's_sign": {"agree": 7, "disagree": 0}, "on_each_pair's_order": {"agree": 20, "disagree": 0, "too_close_to_tell": 1}, "mean_difference": 0.114, "mean_absolute_difference_as_percent_of_the_mean_size": 1.7, "mean_absolute_difference_in_changes_between_members_as_percent_of_their_mean_size": 18.3}, "CCSD(T) against ωB97M-V": {"on_each_member's_sign": {"agree": 5, "disagree": 0}, "on_each_pair's_order": {"agree": 9, "disagree": 0, "too_close_to_tell": 1}, "mean_difference": 0.158, "mean_absolute_difference_as_percent_of_the_mean_size": 1.6, "mean_absolute_difference_in_changes_between_members_as_percent_of_their_mean_size": 8.1}}}, {"quantity": "the threshold at 0 K of dissociative attachment, with the electron on what remains, in eV", "methods_and_checks": ["A threshold is the least energy that an electron has to bring for the parts at rest, with no barrier or resonance calculated, and a negative one means that the step gives out energy. Single points in PySCF, in a triple-zeta basis with diffuse functions (quadruple zeta for CCSD(T)), on ωB97X-D3(BJ) structures, with a shared spin–orbit shift and, unless the value is vertical, zero-point energy. A member may never have been made. Each ion has the lowest form that any start reached. Other isomers weren't searched for, and may lie lower. Thresholds of attachment aren't checked against measurements."], "members": [{"member": "e⁻ + RuCp2 → RuCp⁻ + Cp (X = Cp)", "note": "The methods disagree on the spin of RuCp⁻: in CCSD(T) the triplet, at the neutral's structure, is 0.06 eV below the relaxed quintet that is given, in electronic energy. The methods disagree on the spin of RuCp⁻: the triplet is lower in B2GP-PLYP-D3(BJ), by up to 0.09 eV. The relaxed RuCp⁻ is taken as the quintet in every method. ωB97M-V is 0.35 eV from CCSD(T) for this value, so the main value is unsure. Its own record has more doubts.", "ωB97M-V": 5.37, "PBE0-D3(BJ)": 5.3, "r²SCAN-D4": 5.16, "B2GP-PLYP-D3(BJ)": 5.9, "CCSD(T)": 5.73}, {"member": "e⁻ + RuCp(dmpd) → RuCp⁻ + dmpd (X = dmpd, 2,4-dimethylpentadienyl)", "note": "The methods disagree on the spin of RuCp⁻: in CCSD(T) the triplet, at the neutral's structure, is 0.06 eV below the relaxed quintet that is given, in electronic energy. The methods disagree on the spin of RuCp⁻: the triplet is lower in B2GP-PLYP-D3(BJ), by up to 0.09 eV. The relaxed RuCp⁻ is taken as the quintet in every method. The double hybrid lies 0.69 eV outside the other functionals' range for this value. Either side may be wrong, as where one determinant describes a species badly. Its own record has more doubts.", "ωB97M-V": 4.59, "PBE0-D3(BJ)": 4.5, "r²SCAN-D4": 4.38, "B2GP-PLYP-D3(BJ)": 5.28}, {"member": "e⁻ + RuCp(allyl) → RuCp⁻ + allyl (X = allyl, allyl)", "note": "The methods disagree on the spin of RuCp⁻: in CCSD(T) the triplet, at the neutral's structure, is 0.06 eV below the relaxed quintet that is given, in electronic energy. The methods disagree on the spin of RuCp⁻: the triplet is lower in B2GP-PLYP-D3(BJ), by up to 0.09 eV. The relaxed RuCp⁻ is taken as the quintet in every method.", "ωB97M-V": 3.31, "PBE0-D3(BJ)": 3.25, "r²SCAN-D4": 3.16, "B2GP-PLYP-D3(BJ)": 3.71}, {"member": "e⁻ + RuCpH → RuCp⁻ + H (X = H)", "note": "The methods disagree on the spin of RuCp⁻: in CCSD(T) the triplet, at the neutral's structure, is 0.06 eV below the relaxed quintet that is given, in electronic energy. The methods disagree on the spin of RuCp⁻: the triplet is lower in B2GP-PLYP-D3(BJ), by up to 0.09 eV. The relaxed RuCp⁻ is taken as the quintet in every method.", "ωB97M-V": 2.68, "PBE0-D3(BJ)": 2.53, "r²SCAN-D4": 2.55, "B2GP-PLYP-D3(BJ)": 2.78, "CCSD(T)": 2.75}, {"member": "e⁻ + RuCpMe → RuCp⁻ + CH3 (X = Me)", "note": "The methods disagree on the spin of RuCp⁻: in CCSD(T) the triplet, at the neutral's structure, is 0.06 eV below the relaxed quintet that is given, in electronic energy. The methods disagree on the spin of RuCp⁻: the triplet is lower in B2GP-PLYP-D3(BJ), by up to 0.09 eV. The relaxed RuCp⁻ is taken as the quintet in every method.", "ωB97M-V": 2.4, "PBE0-D3(BJ)": 2.32, "r²SCAN-D4": 2.21, "B2GP-PLYP-D3(BJ)": 2.57, "CCSD(T)": 2.52}, {"member": "e⁻ + RuCpEt → RuCp⁻ + C2H5 (X = Et)", "note": "RuCpEt has 1 further Ru–C contact at a bonding distance (2.30 Å) and 1 further Ru–H contact at a bonding distance (1.82 Å). The methods disagree on the spin of RuCp⁻: in CCSD(T) the triplet, at the neutral's structure, is 0.06 eV below the relaxed quintet that is given, in electronic energy. The methods disagree on the spin of RuCp⁻: the triplet is lower in B2GP-PLYP-D3(BJ), by up to 0.09 eV. The relaxed RuCp⁻ is taken as the quintet in every method. CCSD(T) is unsure, since its triples move it by 0.61 eV for this value.", "ωB97M-V": 2.57, "PBE0-D3(BJ)": 2.49, "r²SCAN-D4": 2.38, "B2GP-PLYP-D3(BJ)": 2.81, "CCSD(T)": 2.75}, {"member": "e⁻ + RuCpCl → RuCp⁻ + Cl (X = Cl)", "note": "The methods disagree on the spin of RuCp⁻: in CCSD(T) the triplet, at the neutral's structure, is 0.06 eV below the relaxed quintet that is given, in electronic energy. The methods disagree on the spin of RuCp⁻: the triplet is lower in B2GP-PLYP-D3(BJ), by up to 0.09 eV. The relaxed RuCp⁻ is taken as the quintet in every method.", "ωB97M-V": 4.37, "PBE0-D3(BJ)": 4.33, "r²SCAN-D4": 4.39, "B2GP-PLYP-D3(BJ)": 4.62, "CCSD(T)": 4.52}], "agreement": {"margin": 0.05, "all methods": {"on_each_member's_sign": {"agree": 7, "disagree": 0}, "on_each_pair's_order": {"agree": 19, "disagree": 0, "too_close_to_tell": 2}}, "PBE0-D3(BJ) against ωB97M-V": {"on_each_member's_sign": {"agree": 7, "disagree": 0}, "on_each_pair's_order": {"agree": 20, "disagree": 0, "too_close_to_tell": 1}, "mean_difference": -0.0814, "mean_absolute_difference_as_percent_of_the_mean_size": 2.3, "mean_absolute_difference_in_changes_between_members_as_percent_of_their_mean_size": 2.7}, "r²SCAN-D4 against ωB97M-V": {"on_each_member's_sign": {"agree": 7, "disagree": 0}, "on_each_pair's_order": {"agree": 20, "disagree": 0, "too_close_to_tell": 1}, "mean_difference": -0.151, "mean_absolute_difference_as_percent_of_the_mean_size": 4.3, "mean_absolute_difference_in_changes_between_members_as_percent_of_their_mean_size": 6.1}, "B2GP-PLYP-D3(BJ) against ωB97M-V": {"on_each_member's_sign": {"agree": 7, "disagree": 0}, "on_each_pair's_order": {"agree": 20, "disagree": 0, "too_close_to_tell": 1}, "mean_difference": 0.34, "mean_absolute_difference_as_percent_of_the_mean_size": 9.4, "mean_absolute_difference_in_changes_between_members_as_percent_of_their_mean_size": 18.1}, "CCSD(T) against ωB97M-V": {"on_each_member's_sign": {"agree": 5, "disagree": 0}, "on_each_pair's_order": {"agree": 9, "disagree": 0, "too_close_to_tell": 1}, "mean_difference": 0.176, "mean_absolute_difference_as_percent_of_the_mean_size": 5.1, "mean_absolute_difference_in_changes_between_members_as_percent_of_their_mean_size": 8.3}}}]}